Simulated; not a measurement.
{"title": "A matched pair for the selective deposition of Mo: MoOCl₄, with butanal as the inhibitor, on Mo(110) and on SiO₂", "precursor": "MoOCl₄ [tetrachlorooxomolybdenum]", "inhibitor": "butanal", "co-reactant": "H₂ [hydrogen]", "series": ["Selective deposition: each precursor, after butanal, on two surfaces. The first is bare Mo(110), and the second is amorphous SiO₂ with 4.1 OH per nm²", "Selective deposition: MoOCl₄ [tetrachlorooxomolybdenum], after each inhibitor, on two surfaces. The first is bare Mo(110), and the second is amorphous SiO₂ with 4.1 OH per nm²"], "method": "Plane-wave PAW DFT, on periodic slabs. Learned potentials quenched any glass and proposed the poses and paths, and r²SCAN+rVV10 refined the lowest, so it gives the structures, bond lengths and charges. The other functionals' energies are single points on those structures, with hybrids only where the slab has a gap. A lower pose or path may exist, and only a few sorts of first reaction were searched. On a layer those were up to three sorts at what is left of the surface, and one attack on the inhibitor.", "known_errors": "Such calculations failed our test of whether they predict a measured selectivity. A kinetic rule, which we fixed beforehand, turned their energies into a call of growth on one surface, on the other, or with no selectivity. It was right for 22 of 50 published cases (44%), where always saying “no selectivity” is right for 25. Of the 25 selective cases it got 6 and had 3 backwards, and it called 9 of the other 25 selective. Where all the functionals agreed it was right for 19 of 38. On 24 further cases it got 11, as does that same guess. This tests the slabs, the energies and that rule together, and says nothing of any one energy's accuracy. The simpler comparisons of rates that are given here weren't tested themselves, and neither they nor the methods' agreement should be read as a forecast of whether or where a film grows. Each surface is one small, ideal patch, which is taken to stay as it is. A rate is that of the most reactive site that was found, however scarce, so a face with few such sites can seem as reactive as one with many. Steps, grain boundaries, dirt, later reactions, the precursor's decomposition in the gas and the growth of nuclei are left out, so a ratio of first steps' rates isn't a film's selectivity. This method's transition states missed our check against measurements: r²SCAN+rVV10 put 18 of 19, mostly of small molecules on silicon and metals, lower against the gas than experiments do, and was off by 0.38 eV on average (76% of their mean size, or 3.7 decades in a rate at 250 °C), and rev-vdW-DF2 by 0.30 eV (59%). A second check judged r²SCAN+rVV10's mean errors by pass marks that we fixed beforehand. Its measurements are mostly of small molecules, and its desorptions mostly of weakly bound ones, near 200 K. The 55 free-energy barriers to desorption from metals were 22% off, mostly too high, which passes, but is no better than guessing one value for all (rev-vdW-DF2 was 30% off, mostly too low, and misses). Without Au and Ag r²SCAN+rVV10's error is 32%, which would miss. The 31 on bare oxides and graphite were 18% off, which passes (rev-vdW-DF2 was 29% off, and misses). The 20 prefactors of desorption were 1.5 decades off, mostly too high, which only just passes, but is no better than guessing one value for all. The 16 free-energy barriers to a first reaction on metals were 26% off, mostly too low, which misses (rev-vdW-DF2 was 26% off, mostly too low, and misses). The 14 free-energy barriers to a layer's decomposition on metals were 51% off, mostly too high, which misses, and is no better than guessing one value for all (rev-vdW-DF2 was 50% off, and misses). The worst was four times too high, in a perfect layer that left its fragments no free site, and 3 more layers gave no value. The 10 chances that a precursor reacts at a collision were 4.2 decades off, too high in 8, which misses, and is no better than guessing one value for all (rev-vdW-DF2 was 4.0 decades off, too high in 8, and misses). About half of those references are our estimates from the dose that saturates a face, whereas the calculation is for its best site. The 12 chances that H₂ or CH₄ reacts at a collision with a metal were 1.6 decades off, too high in 12, which passes (rev-vdW-DF2 was 1.0 decades off, too high in 10, and passes). The 43 full layers' densities were 27% off, which misses. On metals the outcome was right for 42 of 43 molecules that react on heating, and 18 of 27 that leave whole, which misses. Another 5 of its slowest cases hadn't ended. No rate was checked for a precursor of Mo, Ru or Hf, on a native oxide, or for any precursor on a layer. The SiO₂ slab isn't in its lowest form. The values here count from the slab as it was prepared, unless they say otherwise.", "definitions": "Energies are electronic ones, in eV, with no zero-point term. A binding energy, a top and a reaction energy count from the surface and the molecule apart, and are negative where they lie lower. A reaction's top is its highest saddle, or what stands in for one, and its products may lie higher still. Its barrier is that top above the whole molecule's bound state, as it's given. No barrier was searched between that state and the gas or a path's start, so the desorption barrier is taken as the binding's size. A reaction's values are those of the site where its path was followed, and its product may lie lower at another. A table of the fastest reaction's rates takes each method's own fastest at each temperature. But on a layer each reaction's way in from the gas was followed too, and gives the top where it's the harder step. A layer's loss counts from the intact layer, with any co-reactant apart. It's that of one of the better-held molecules, so a weaker one may go sooner, and the last ones later. A method that has no value for it is given r²SCAN+rVV10's in the fates. Those and the uptakes are a freshly dosed layer's, before any co-reactant. A star marks what is bound to the surface, and ·H a molecule or ligand that has taken up a hydrogen.", "rates": {"about": "Rates are by transition-state theory, from each named method's energies on r²SCAN+rVV10's structures, with a value for each temperature. The spread is the range of the methods' logarithms. rev-vdW-DF2 and optB88-vdW are close kin, so their agreement shows little. Gases are ideal, with their translation, rigid rotation, symmetry number and spin. Calculated vibrations are r²SCAN+rVV10's harmonic ones, of the whole molecule and of the surface's light atoms that it engages. A small imaginary one counts as real, and any under 50 cm⁻¹ is raised to that. Vibrations from the clean face are r²SCAN+rVV10's harmonic ones for the same sort of state without the inhibitor, so they leave out any entropy that crowding takes. Estimated vibrations come from a rule of ours, which turns a gas's rigid motions into soft vibrations and is fitted to calculated ones, so their prefactors are only typical ones. On 919 calculated states, most of them outside that fit, it misses the free energy's thermal part by 12% on average (about 13-fold in a rate at 280 °C), and by far more with bulky ligands, so it's shifted to match a like calculated state where there is one. Every site is taken to cover 0.2 nm², to match the calculated one, to ignore its neighbours and to trap each molecule that strikes it while it's empty. Desorption follows from that by detailed balance. “At once” marks a constant over kT/h, about 10¹³ s⁻¹, where this theory fails and no spread is given. A reaction's rate is how fast an unreacted site is converted for good, if that were its only reaction. A product can fall back until its by-product leaves, or until a further step uses it up, which is assumed to take a second. Only the time that a site spends unreacted is counted, so a rate can exceed that step's. A layer's group that leaves as a molecule counts as lost only once it's in the gas. An H atom that splits off an arriving molecule on a metal is assumed not to return. The rate includes the wait for a molecule, so it can't exceed the collisions, and methods that all reach that limit may still differ on the barrier. Tunnelling, other conformers and a weakly bound molecule's free gliding are left out, so the spread isn't the whole error. These are single steps on an ideal face, and not rates of growth.", "celsius": [250, 400, 550], "pressures_Pa": {"precursor": 10, "inhibitor": 100, "co-reactant": 100}}, "surfaces": {"Mo(110)": {"is": "bare Mo(110)", "work_function_eV": {"r²SCAN+rVV10": 4.74}}, "SiO₂": {"is": "amorphous SiO₂ with 4.1 OH per nm²", "note": "This is one patch of 1.5 nm² of one glass, whose sites differ from each other and from other patches'. It has strained small rings, and hollows about 5 Å deep.", "slab's_band_edges_from_the_vacuum_eV": {"r²SCAN+rVV10": {"highest_filled": -8.15, "lowest_empty": -1.93}, "HSE06-D3(BJ)": {"highest_filled": -9.09, "lowest_empty": -1.75}}}}, "precursor_on_the_clean_surfaces": {"Mo(110)": {"cell": "1.12 nm², 64 atoms before the gas, 3×3 k-points and 540 eV", "doubts": ["Some of these results are doubtful; see the notes after them."], "whole_molecule": "No adsorbed state in which it stays whole is given.", "fastest_reaction_by_r²SCAN+rVV10_at_400_C": {"equation": "MoOCl₄ → MoOCl₃* + Cl*", "doubts": ["Some of these results are doubtful; see the notes after them."], "sort": "scission of its Mo–Cl bond", "bader_charge_of_the_gas's_atoms_at_its_end_e": -2.13, "reaction_energy_eV": {"r²SCAN+rVV10": -7.1, "rev-vdW-DF2": -6.48, "optB88-vdW": -6.42, "spread": "0.68 eV (10%)"}, "vibrations": "calculated", "notes_on_the_results": {"doubts": ["No barrier was found on the path to its product, so its rate is an upper limit."]}}, "other_reactions": [{"equation": "MoOCl₄ → MoCl₄* + O*", "doubts": ["Some of these results are doubtful; see the notes after them."], "r²SCAN+rVV10": {"reaction_energy_eV": -8.04}, "notes_on_the_results": {"doubts": ["Its saddle is DFT's version of a proposed path's top, and wasn't joined to the reactants and the product, so a higher one may lie on the way.", "Its reaction energy is that of a lower form of the product, to which no way was calculated."]}}], "notes_on_the_results": {"doubts": ["No bound state of the whole molecule was found.", "The search for poses also met a reacted state (MoOCl₄ → MoOCl* + Cl* + Cl* + Cl*) at about -8.4 eV in r²SCAN+rVV10, below the bound molecule and every product on the surface that is given. No path to it is given, so the molecule may be held more firmly than these values and rates suggest."]}}, "SiO₂": {"cell": "1.45 nm², 101 atoms before the gas, 1×1 k-points and 540 eV", "whole_molecule": {"held_by": "1 bond between its Mo and the face's O and 1 hydrogen bond between its Cl and the face's H", "shortest_distances_Å": {"its Mo to the face's O": 2.42, "its Cl to the face's H": 2.36}, "its_most_stretched_bond": "Mo–Cl, by 4%", "bader_charge_of_the_bound_molecule_e": -0.02, "binding_energy_eV": {"r²SCAN+rVV10": -0.96, "rev-vdW-DF2": -0.78, "optB88-vdW": -0.95, "HSE06-D3(BJ)": -0.97, "ωB97M-V": -0.99, "spread": "0.21 eV (22%)"}, "vibrations": "calculated", "desorption": {"log10_prefactor_per_second_at_400_C": 17.2, "log10_rate_constant_per_second": {"r²SCAN+rVV10": [9.2, 11.0, 12.1], "rev-vdW-DF2": [10.9, 12.3, 13.2], "optB88-vdW": [9.3, 11.0, 12.1], "HSE06-D3(BJ)": [9.0, 10.9, 12.0], "ωB97M-V": [8.9, 10.7, 11.9], "spread": [2.0, 1.6, 1.3]}}}, "fastest_reaction_by_r²SCAN+rVV10_at_400_C": {"equation": "O–H* + MoOCl₄ → O–MoOCl₃* + HCl", "doubts": ["Some of these results are doubtful; see the notes after them."], "sort": "exchange of its Cl with the face's O–H", "lengths_at_its_top_Å": {"O–Mo, forming": 3.18}, "reaction_energy_with_the_by_product_in_the_gas_eV": {"r²SCAN+rVV10": 0.03, "rev-vdW-DF2": 0.08, "optB88-vdW": -0.03, "HSE06-D3(BJ)": -0.04, "ωB97M-V": -0.06, "spread": "0.14 eV"}, "the_same_with_the_product_settled_to_a_lower_form_which_the_rates_do_not_use_eV": {"r²SCAN+rVV10": -0.5, "rev-vdW-DF2": -0.35, "optB88-vdW": -0.5, "HSE06-D3(BJ)": -0.54, "ωB97M-V": -0.63, "spread": "0.28 eV (56%)"}, "desorption_barrier_of_the_by_product_eV": {"r²SCAN+rVV10": 0.5, "rev-vdW-DF2": 0.4, "optB88-vdW": 0.44, "HSE06-D3(BJ)": 0.42, "ωB97M-V": 0.36, "spread": "0.14 eV (28%)"}, "vibrations": "calculated", "log10_prefactor_per_second_at_400_C": 13.0, "notes_on_the_results": {"doubts": ["Its top is that of an earlier step, on the one way that DFT traced back from its path's start, and another way might be lower."]}}, "other_reactions": [{"equation": "O–H* + MoOCl₄ → O–MoCl₄(OH)*", "doubts": ["Some of these results are doubtful; see the notes after them."], "r²SCAN+rVV10": {"reaction_energy_eV": -0.13}, "notes_on_the_results": {"doubts": ["At 400 °C its product mostly falls back.", "Its product is only a shoulder just past the saddle, and no settled form of it was found."]}}]}}, "inhibitor_on_the_clean_surfaces": {"Mo(110)": {"cell": "1.12 nm², 64 atoms before the gas, 3×3 k-points and 540 eV", "whole_molecule": {"held_by": "2 bonds between its O and the face's Mo and 4 bonds between its C and the face's Mo", "shortest_distances_Å": {"its O to the face's Mo": 2.08, "its C to the face's Mo": 2.26}, "its_most_stretched_bond": "C–O, by 18%", "bader_charge_of_the_bound_molecule_e": -1.02, "binding_energy_eV": {"r²SCAN+rVV10": -2.6, "rev-vdW-DF2": -2.31, "optB88-vdW": -2.25, "spread": "0.35 eV (13%)"}, "vibrations": "calculated", "desorption": {"log10_prefactor_per_second_at_400_C": 18.4, "log10_rate_constant_per_second": {"r²SCAN+rVV10": [-6.2, -0.7, 2.7], "rev-vdW-DF2": [-3.4, 1.5, 4.5], "optB88-vdW": [-2.9, 1.9, 4.9], "spread": [3.3, 2.6, 2.2]}}}, "fastest_reaction_by_r²SCAN+rVV10_at_400_C": {"equation": "butanal → C₄H₇O* + H*, by C–H scission", "doubts": ["Some of these results are doubtful; see the notes after them."], "sort": "scission of one of its C–H bonds", "lengths_at_its_top_Å": {"C–H, parting": 1.58}, "bader_charge_of_the_gas's_atoms_at_its_end_e": -1.55, "vibrations": "calculated", "log10_prefactor_per_second_at_400_C": 13.2, "notes_on_the_results": {"doubts": ["By r²SCAN+rVV10 at 400 °C its H could return within a second, so its rate holds only if that H is carried off."]}}}, "SiO₂": {"cell": "1.45 nm², 101 atoms before the gas, 1×1 k-points and 540 eV", "whole_molecule": {"held_by": "2 hydrogen bonds between its O and the face's H", "shortest_distances_Å": {"its O to the face's H": 1.8}, "bader_charge_of_the_bound_molecule_e": 0.05, "binding_energy_eV": {"r²SCAN+rVV10": -1.19, "rev-vdW-DF2": -1.14, "optB88-vdW": -1.36, "HSE06-D3(BJ)": -1.23, "ωB97M-V": -1.19, "spread": "0.22 eV (18%)"}, "vibrations": "calculated", "desorption": {"log10_prefactor_per_second_at_400_C": 17.8, "log10_rate_constant_per_second": {"r²SCAN+rVV10": [7.6, 9.9, 11.3], "rev-vdW-DF2": [8.1, 10.2, 11.6], "optB88-vdW": [5.9, 8.6, 10.2], "HSE06-D3(BJ)": [7.2, 9.5, 11.0], "ωB97M-V": [7.6, 9.9, 11.3], "spread": [2.2, 1.6, 1.4]}}}, "fastest_reaction_by_r²SCAN+rVV10_at_400_C": {"equation": "butanal → C₄H₈O*, with new covalent bonds", "sort": "a reaction in which the face's O–Si bond parts", "lengths_at_its_top_Å": {"O–Si, parting": 1.91, "C–O, forming": 1.87, "O–Si, forming": 1.84}, "bader_charge_of_the_gas's_atoms_at_its_end_e": -0.22, "vibrations": "calculated and estimated", "log10_prefactor_per_second_at_400_C": 12.0}, "other_reactions": [{"equation": "O–H* + butanal → O–(butanal·H)*", "notes_on_the_results": {"doubts": ["At 400 °C its product mostly falls back."]}}]}}, "inhibitor_layers": {"Mo(110)": {"form": "a layer of C₄H₇O from butanal, held by O–Mo and C–Mo bonds (butanal → C₄H₇O* + ½ H₂)", "molecules_in_the_cell": 9, "molecules_per_nm2": 5.9, "height_Å": 5.9, "bonds_to_the_face": {"C–Mo": {"for_each_molecule": 2.0, "mean_Å": 2.39}, "O–Mo": {"for_each_molecule": 2.4, "mean_Å": 2.19}}, "share_of_the_face_hidden_from_above": 1.0, "widest_opening_from_above_Å": 0.3, "widest_opening_with_one_missing_Å": 0.4, "energy_of_adding_the_first_eV": {"r²SCAN+rVV10": -2.38, "rev-vdW-DF2": -2.19, "optB88-vdW": -2.13, "spread": "0.25 eV (11%)"}, "loss_by_H₂": {"equation": "C₄H₇O* + H₂ → butanal + H*", "doubts": ["Some of these results are doubtful; see the notes after them."], "reaction_energy_with_the_by_product_in_the_gas_eV": {"r²SCAN+rVV10": 0.95, "rev-vdW-DF2": 0.86, "optB88-vdW": 1.01, "spread": "0.15 eV (16%)"}, "vibrations": "calculated", "log10_rate_per_molecule_per_second": {"r²SCAN+rVV10": [-3.7, -1.8, -0.6], "rev-vdW-DF2": [-4.6, -2.5, -1.1], "optB88-vdW": [-3.6, -1.7, -0.5], "spread": [1.0, 0.8, 0.6]}, "notes_on_the_results": {"doubts": ["Its saddle is very loose, or another motion's.", "This is of H₂'s binding. No bound state of the whole molecule was found.", "The layer is crowded, in that its weakest molecule gains 1.8 eV less than a lone one in r²SCAN+rVV10. Any one molecule's loss can relieve that, so a fast loss may only thin the layer."]}}}, "SiO₂": {"no_layer": "No layer was built, since by r²SCAN+rVV10 the whole molecule leaves within a second even at 100 °C, and no reaction that was found would leave a lasting product within an hour at 1 kPa and up to 400 °C."}}, "precursor_on_a_layer_with_one_molecule_missing": {"Mo(110)": {"cell": "1.54 nm², with 184 atoms in the slab and its layer, 2×2 k-points and a cutoff of 540 eV", "doubts": ["Some of these results are doubtful; see the notes after them."], "not_searched": ["No further reaction was searched, since in the learned potential the precursor reacts freely with the face itself."], "whole_molecule": {"held_by": "the charge that it has traded with the surface, with no bond or hydrogen bond, going by distances", "shortest_distances_Å": {"its Mo to an inhibitor's H": 2.99}, "height_of_its_Mo_above_the_undisturbed_layer's_highest_heavy_atom_Å": 1.0, "bader_charge_of_the_bound_molecule_e": -0.85, "binding_energy_eV": {"r²SCAN+rVV10": -1.94, "rev-vdW-DF2": -1.57, "optB88-vdW": -1.81, "spread": "0.37 eV (19%)"}, "vibrations": "estimated", "desorption": {"log10_prefactor_per_second_at_400_C": 16.6, "log10_rate_constant_per_second": {"r²SCAN+rVV10": [-0.7, 3.2, 5.6], "rev-vdW-DF2": [2.8, 5.9, 7.8], "optB88-vdW": [0.5, 4.1, 6.4], "spread": [3.5, 2.7, 2.2]}}}, "notes_on_the_results": {"doubts": ["The bound precursor is partly or wholly an ion, with no bond to the face or the layer. Such ions repel, so this binding holds only for about one to a cell, and doesn't show that they would fill the sites. No hybrid checked that transfer of charge, which semilocal functionals tend to overstate."]}}}, "comparison": {"about": "These are calculated steps on ideal slabs, and no forecast of whether or where a film grows, even where the methods agree. A rule that we built on such steps called 22 of 50 published cases of selective deposition rightly (44%), where always saying “no selectivity” gets 25. What follows comes from the same states as the rates above. The precursor's uptake is how often an empty site gains it for at least a second. Where the bound molecule stays that long, every collision is assumed to count, less any that a calculated saddle before that state turns back. Otherwise it's the collisions times the chance of its likeliest reaction that leaves its central atom there. It has a range where a product can fall back or carry that atom off, or where the whole molecule, if it ignored its neighbours, would fill most sites but leaves within a second, as the further step that uses that state up takes a second or no time. Where r²SCAN+rVV10 has a by-product leave within that second, its calculated exit is the further step, and gives no range. By our own criterion the inhibitor stays where a lone molecule takes the layer's form within 100 s at 100 Pa, and then can't return to the gas within a second. A form that loses an H to a metal, or an acidic one to a bare metallic nitride's N or a metal's adsorbed O (whose hop to the metal is assumed), stays instead unless it's over 0.2 eV uphill in free energy, with that H adsorbed or gone as H₂ at 0.1 Pa, and always where we lack the H's energy. The layer is then taken to be complete, unless heat removes one of its molecules, or takes one over the top of a scission on a metal (other than a β hydrogen's), within a second, which may only thin it, and the precursor then has no rate. Nor has it where a form that wouldn't last crosses such a top, or loses one of two fragments other than H, sooner than it returns to the gas. Otherwise, where no form stays the surface is taken to be clean, though a few molecules may still break there, and where only another form does, whose layer wasn't calculated, the precursor has no rate. A layer is full by our own cut-off on what a further molecule gains, and a missing molecule's site is as it was before the inhibitor came. Further bonds, cross-links and reactions of a molecule's leftover ligands are left out, and only a few sorts of loss were searched. A form that has given off a by-product is assumed not to return, though on a hydroxylated oxide it might, by taking a neighbouring OH's proton.", "the_inhibitor's_fate": {"Mo(110)": {"note": "These leave out its decomposition, which has no calculated rate.", "r²SCAN+rVV10": ["stays unless it decomposes", "stays but may not fill its layer", "stays but may not fill its layer"], "rev-vdW-DF2": ["stays but may not fill its layer", "stays but may not fill its layer", "stays but may not fill its layer"], "optB88-vdW": ["stays but may not fill its layer", "stays but may not fill its layer", "stays but may not fill its layer"]}, "SiO₂": {"r²SCAN+rVV10": ["reacts too slowly to stay", "reacts too slowly to stay", "reacts too slowly to stay"], "rev-vdW-DF2": ["reacts too slowly to stay", "reacts too slowly to stay", "doesn't stay"], "optB88-vdW": ["reacts too slowly to stay", "reacts too slowly to stay", "doesn't stay"], "HSE06-D3(BJ)": ["reacts too slowly to stay", "reacts too slowly to stay", "reacts too slowly to stay"], "ωB97M-V": ["reacts too slowly to stay", "reacts too slowly to stay", "reacts too slowly to stay"]}}, "log10_of_the_precursor's_uptake_on_Mo(110)_over_that_on_SiO₂": {"without the inhibitor": {"r²SCAN+rVV10": [2.7, 3.1, 3.3], "rev-vdW-DF2": [3.6, 3.8, 3.8], "optB88-vdW": [2.4, 2.8, 3.0], "spread": [1.2, 1.0, 0.8]}}, "at_400_C": {"the inhibitor": "By r²SCAN+rVV10, on Mo(110) the inhibitor stays but may not fill its layer, and on SiO₂ it reacts too slowly to stay. On Mo(110) H₂ removes a better-held molecule of the layer in very roughly 10^2 s (C₄H₇O* + H₂ → butanal + H*, +0.9 eV), which may only thin it, as it's crowded. What that leaves can differ from the calculated gap. On Mo(110) the full layer's free energy is about 0.4 eV a cell above that of 6 of its 9 molecules, with its by-product at 0.1 Pa, so it may not fill. On Mo(110) no rate is given for the layer's loss by heat. The film's own surface is like Mo(110), so in this model further doses of the inhibitor would fare on the film as they do there.", "without the inhibitor": "By r²SCAN+rVV10, on Mo(110) the precursor is taken up by reacting (MoOCl₄ → MoOCl₃* + Cl*), at about 10^4 s⁻¹. On Mo(110) DFT didn't search for a barrier on the way to that path's start, so the rate may be too high. On SiO₂ the precursor is taken up by reacting (O–H* + MoOCl₄ → O–MoOCl₃* + HCl), at about 10^1 s⁻¹. On SiO₂ that reaction may have an easier way than the one that is given, so the rate may be too low. Its calculated uptake is at least tenfold faster on Mo(110) by all 3 methods. It's over 1 s⁻¹ on both by all 3 methods."}}}